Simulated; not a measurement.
{"formula": "Sr3Ga2Al3", "space_group": "P6_3/mmc", "property": "plasma frequency and Fermi velocity", "method": {"name": "r²SCAN", "program": "The DFT code and BoltzTraP2 26.3.1", "known_error": "In our tests on 28 metals, its plasma frequencies missed the measured ones by 13% in the median and were mostly too high, most of all in the magnets Fe and FeSn, at 1.7 and 2.6 times the measured."}, "notes": ["BoltzTraP2 interpolated the bands from 280 irreducible k-points. The sums over the Fermi surface are at 300 K, without spin–orbit coupling. The plasma frequency is Drude's, unscreened. All electrons are taken to have one mean free path λ, which isn't calculated. Correlations that make electrons heavier are left out."], "values": {"plasma_frequency_eV": 3.04, "rms_fermi_velocity_1e5_m_per_s": 4.95, "resistivity_times_mean_free_path_1e-16_ohm_m2": 27.2, "lowest_plasma_frequency_eV": 2.6, "highest_plasma_frequency_eV": 3.24, "resistivity_times_mean_free_path_along_best_axis_1e-16_ohm_m2": 24.8, "resistivity_times_mean_free_path_along_worst_axis_1e-16_ohm_m2": 33.8}, "structure": {"cell": {"a": 5.719, "c": 14.356}, "sites": [["Sr", "2a", 0, 0, 0], ["Sr", "4f", "1/3", "2/3", 0.1219], ["Ga", "4f", "1/3", "2/3", 0.6045], ["Al", "6h", 0.8371, 0.6742, 0.25]], "relaxed_in": "r²SCAN", "starting_structure": "a calculated one, made by putting other elements into a structure from the Materials Project or the Crystallography Open Database and relaxing it with the learned potential PET-OMat"}, "ground_state": {"method": "r²SCAN", "program": "dft", "energy_above_hull_meV_per_atom": 0, "magnetic_order": "none"}, "notes_on_the_results": {"notes": ["The plasma frequency is 3.24 eV in the ab plane and 2.60 along c, with a root mean square of 3.04. On their own k-mesh, these sums have 0.37 states per eV and atom at the Fermi level.", "The resistivity times λ is 24.8 × 10⁻¹⁶ Ω m² in the ab plane and 33.8 along c, with a harmonic mean of 27.2."]}, "run_times": {"this_property": ["r²SCAN single point with band energies, 7 runs (16 atoms, 147 k-points): from 9 s (bands at 30 k-points) to 28 s (bands at 320 k-points) on 16 vCPUs (AMD EPYC), summing to 1.9 min.", "BoltzTraP2, band interpolation and Boltzmann transport, 4 runs (16 atoms): from 4 s (7 bands, 30 irreducible k-points) to 6 s (8 bands, 280 irreducible k-points) on 4 vCPUs (AMD EPYC), summing to 18 s.", "Together these used 31 vCPU-minutes."]}}